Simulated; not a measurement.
{"formula": "HgGeSe", "space_group": "C2/m", "property": "Seebeck coefficient against doping and temperature", "of": {"carriers": "holes"}, "method": {"name": "Boltzmann equation at a constant relaxation time, on HSE06's bands with spin–orbit coupling, as our own script fitted them to its levels and r²SCAN's", "program": "The DFT code and BoltzTraP2 26.3.1", "known_error": "In our tests on five undoped semimetals at 300 K, it had the wrong sign in two, and missed the measured coefficients by 8 to 79 μV/K, while it gave another, Fe₂VAl, a false gap of about 1 eV. In later tests with the DFT code on ScAs and WSi₂, whose bands overlap by over 1 eV, it had the right signs, and missed their small coefficients by up to 7 μV/K. Our only test on a doped crystal whose bands overlap by over 0.1 eV in r²SCAN was Cu₃SbSe₄, which is really a semiconductor, and there it missed measured coefficients by up to 370 μV/K. Our checks add no k-points between the lines that a note describes, so a value can occasionally be off by several times what they show, above all where many bands cross near an edge, as in a supercell."}, "notes": ["Each mass is that of one parabolic band with as many holes and the same conductivity or Seebeck coefficient. Those are of the holes alone, and count the undoped crystal's own among them.", "The values without an axis are for grains of all orientations side by side. In so low a symmetry the axes are the conductivity's principal ones, which are found anew at each doping and temperature.", "While one sign of carrier conducts, the coefficient depends on how the relaxation time changes with energy, and not on its length. The second set of values has scattering in proportion to the density of states, which in doped crystals missed measurements by more, nearly always falling short, and sometimes had the wrong sign. Among undoped semimetals it had the measured sign in CoSi, NbP, NbAs, TaAs and ScAs, but on r²SCAN's bands not in Fe₂VAl.", "Doping only moves the Fermi level in the static crystal's bands, which is crude at 10²¹ per cm³. Phonon drag and polarons are left out, and whether the crystal can be so doped or so heated isn't calculated."], "caution": "Some of these results are doubtful; see the notes after them.", "structure": {"cell": {"a": 17.924, "b": 3.582, "c": 5.022, "beta": 87.39}, "sites": [["Hg", "4i", 0.0407, 0, 0.2373], ["Ge", "4i", 0.3288, 0, 0.6037], ["Se", "4i", 0.1851, 0, 0.7471]], "relaxed_in": "r²SCAN+rVV10", "starting_structure": "a calculated one from the Alexandria database"}, "values": {"net_doping_per_cm3": [1e+18, 1e+19, 1e+20, 1e+21], "seebeck_coefficient_microvolt_per_K": {"300 K": [-18, -17, -15, 7], "600 K": [-29, -29, -25, 14], "900 K": [-37, -37, -32, 20]}, "seebeck_coefficient_with_scattering_by_density_of_states_microvolt_per_K": {"300 K": [22, 23, 31, -14], "600 K": [32, 32, 34, -25], "900 K": [34, 34, 34, -26]}, "seebeck_coefficient_by_axis_microvolt_per_K": {"best conducting": {"300 K": [-19, -19, -17, 4], "600 K": [-34, -34, -31, 10], "900 K": [-46, -45, -41, 15]}, "second": {"300 K": [-3, -3, -1, 9], "600 K": [-2, -2, 0, 18], "900 K": [1, 2, 4, 25]}, "third": {"300 K": [-40, -40, -32, 11], "600 K": [-58, -57, -48, 22], "900 K": [-67, -66, -57, 30]}}, "conductivity_over_relaxation_time_1e18_per_ohm_m_s": {"300 K": [74, 73, 70, 79], "600 K": [75, 75, 72, 78], "900 K": [78, 78, 75, 78]}, "conductivity_over_relaxation_time_by_axis_1e18_per_ohm_m_s": {"best conducting": {"300 K": [140, 140, 130, 130], "600 K": [140, 140, 130, 120], "900 K": [140, 140, 140, 120]}, "second": {"300 K": [52, 52, 52, 76], "600 K": [54, 54, 54, 75], "900 K": [57, 57, 57, 75]}, "third": {"300 K": [27, 27, 24, 35], "600 K": [30, 29, 27, 35], "900 K": [33, 32, 30, 34]}}, "undoped_seebeck_coefficient_microvolt_per_K": {"300 K": -18, "600 K": -30, "900 K": -37}, "undoped_seebeck_coefficient_with_scattering_by_density_of_states_microvolt_per_K": {"300 K": 22, "600 K": 32, "900 K": 34}, "undoped_seebeck_coefficient_by_axis_microvolt_per_K": {"best conducting": {"300 K": -19, "600 K": -34, "900 K": -46}, "second": {"300 K": -3, "600 K": -2, "900 K": 1}, "third": {"300 K": -40, "600 K": -58, "900 K": -67}}, "undoped_conductivity_over_relaxation_time_1e18_per_ohm_m_s": {"300 K": 74, "600 K": 75, "900 K": 78}, "undoped_conductivity_over_relaxation_time_by_axis_1e18_per_ohm_m_s": {"best conducting": {"300 K": 140, "600 K": 140, "900 K": 140}, "second": {"300 K": 52, "600 K": 54, "900 K": 57}, "third": {"300 K": 27, "600 K": 30, "900 K": 33}}, "undoped_carriers_of_each_sign_per_cm3": {"300 K": 2.8e+20, "600 K": 3.1e+20, "900 K": 3.4e+20}, "fermi_level_below_the_valence_band_top_eV": {"300 K": [0.49, 0.49, 0.51, 0.91], "600 K": [0.5, 0.5, 0.53, 0.9], "900 K": [0.52, 0.52, 0.54, 0.88]}, "conductivity_mass_in_electron_masses": {"300 K": [0.2, 0.2, 0.2, 0.36], "600 K": [0.2, 0.2, 0.21, 0.36], "900 K": [0.22, 0.22, 0.23, 0.37]}, "seebeck_mass_in_electron_masses": {"300 K": [0.25, 0.25, 0.25, 0.22], "600 K": [0.25, 0.25, 0.25, 0.25], "900 K": [0.26, 0.26, 0.26, 0.28]}, "highest_power_factor_over_relaxation_time_1e10_W_per_m_K2_s": {"300 K": 0.49, "600 K": 1.6, "900 K": 3.2}, "doping_at_that_power_factor_per_cm3": {"300 K": 7e+20, "600 K": 1e+21, "900 K": 1e+21}, "seebeck_coefficient_at_that_power_factor_microvolt_per_K": {"300 K": 8, "600 K": 14, "900 K": 20}, "overlap_of_these_bands_eV": 0.72}, "ground_state": {"method": "r²SCAN+rVV10", "program": "dft", "energy_above_hull_meV_per_atom": 131, "magnetic_order": "none"}, "notes_on_the_results": {"notes": ["The bands are r²SCAN's, corrected by a fit to HSE06's own levels at 45 k-points. Near the edges the fit misses a point that is left out of it by about 3 meV, on average.", "The bands have an overlap of 0.72 eV. A narrow gap or an overlap can change much with the method, and these results with it. HSE06 was made self-consistent on a thin k-mesh, which can widen a narrow gap by about 0.05 eV.", "Within 0.3 eV of their top, the valence bands have maxima at a point near k = (1, 0.17, 0) (2 valleys). Here k is in the reciprocal axes of the conventional cell. Valleys with a barrier of under 15 meV between them count as one. Where two bands cross, the interpolation can make the crossing look like a valley.", "The sums count the calculated bands' states within 1.2 eV of the band edges, with BoltzTraP2's limit on the Fermi function's argument (fd._FD_XMAX) set to 60. For the second set, our script finds the mean squared velocity at each energy in bins of 0.005 meV, on up to eight randomly shifted k-meshes.", "BoltzTraP2 interpolated the bands from 2,417 k-points that symmetry leaves distinct, and misses further points near the edges by about 1 meV. The crystal's lattice planes lie up to 9.0 Å apart, so each k-point near a band edge was put on a line of 16 across the zone, at right angles to those planes. As a check, the sums were repeated with lines of half as many, and with a Fourier series that is smoother from one line to the next, and on a coarser mesh of the interpolated bands, each time with other random shifts. That changes the given tables of Seebeck coefficients and conductivities by 1% or less, with a coefficient's size taken as at least 86 μV/K and at most 500.", "If the real crystal has a gap, even HSE06 may leave it too narrow or closed, since the structure was relaxed without one, which can move the bonds that set it.", "The undoped crystal's own electrons and holes change the coefficient by 10 μV/K or more up to 10²⁰ per cm³ at 300 K, up to 10²⁰ at 600 K and up to 10²⁰ at 900 K, and the second set's often at heavier doping and lower temperature too. Those values, of which some even have their sign reversed, hang on the overlap, and on giving electrons and holes the same relaxation time.", "The undoped values hang on the overlap, and the coefficient above all on the assumption that electrons and holes have the same relaxation time. At 300, 600 and 900 K the two sets disagree even in its sign, so the bands alone don't settle it.", "The highest power factor is sought among the dopings of 10¹⁷ to 10²¹ per cm³ that give the coefficient the carriers' own sign, and leave the Fermi level within 0.5 eV of the overlap. At 600 and 900 K it is still rising at one of those limits. At 300, 600 and 900 K its coefficient is under 100 μV/K in size, so the carriers' own conduction of heat would leave a poor thermoelectric.", "The remaining notes are on the crystal's structure and ground state.", "The crystal's relaxation moved far from the starting structure.", "The crystal's strongest bonds, judged by their lengths, formed chains before its relaxation, and now form a three-dimensional network.", "Another structure of this formula, one from Alexandria in space group P2_1/m, lies 59 meV per atom below the crystal."]}, "run_times": {"this_property": ["r²SCAN single point, 2 runs (6 atoms): 5 s (60 k-points) and 44 s (560 k-points) on 4 vCPUs.", "r²SCAN single point with band energies, 2 runs (6 atoms, 288 k-points): 20 s (bands at 404 k-points) and 35 s (bands at 1,263 k-points) on 16 vCPUs (Intel Xeon).", "r²SCAN single point with band energies, 2 runs (6 atoms, 288 k-points): 17 s (bands at 15 k-points) and 28 s (bands at 24 k-points) on 4 vCPUs (Intel Xeon).", "r²SCAN+SOC single point with band energies, 9 runs (6 atoms, 336 k-points): from 12 s (bands at 25 k-points) to 42 s (bands at 102 k-points) on 16 vCPUs, summing to 4.8 min.", "Gaussian-process model of a hybrid's correction to the bands, 3 runs: 1 s each on 4 vCPUs (AMD EPYC), summing to 3 s.", "HSE06+SOC single point with band energies, 2 runs (6 atoms, 25 k-points, light settings): 30 s (bands at 20 k-points) and 75 s (bands at 16 k-points) on 16 vCPUs.", "r²SCAN+SOC single point with band energies, 13 runs (6 atoms, 336 k-points): from 31 s to 1.7 min (both of those: bands at 139 k-points) on 16 vCPUs (Intel Xeon), summing to 13 min.", "BoltzTraP2, band interpolation and Boltzmann transport, 4 runs (6 atoms, 5 bands): from 35 s (2,031 irreducible k-points) to 52 s (2,417 irreducible k-points) on 4 vCPUs (AMD EPYC), summing to 3.1 min.", "BoltzTraP2, band interpolation and search for valleys (6 atoms, 5 bands, 617 irreducible k-points): 6 s on 4 vCPUs (AMD EPYC).", "Together these used 5.8 vCPU-hours."]}}